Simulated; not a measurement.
{"formula": "Y2In5Ga", "space_group": "Pbam", "property": "orbital make-up of the electronic states", "method": {"name": "r²SCAN, with Löwdin's projections of the states", "program": "our DFT code", "known_error": "In our tests on 61 crystals, our DFT code and VASP agreed within 0.05 eV on a centre and 1 point on a share nine times in ten, but another choice of orbitals often changes a share by 10 to 60% of itself, and typically moves a centre by 0.1 eV, or by 0.3 for an early metal's d and 0.7 for a metal's p."}, "notes": ["Our DFT code projects the states on free atoms' orbitals, made orthogonal by Löwdin's method, and our own script averages over energy, so counts and shares are approximate.", "A shell's centre is the mean energy of the middle 80% of its filled states, over all its element's atoms, and its marks are the means around their 10% and 90% points. Its count includes its share of the bonds, so a formally empty shell has one too.", "Energies are from the Fermi level, and states are counted down to −17 eV. A shell may have gaps between its marks, so its centre is a mean and needn't be a level. Weight in a distant band can pull a mark far out, and the centre too.", "Densities of states are of both spins, and are converged to about 5%, except beside narrow peaks and in dips. Those at the Fermi level are averaged over about 0.1 eV, so beside a steep edge they take in its tail.", "The rest of the states lies in shells that aren't named, such as most elements' outer s, or in no orbital, as between the atoms. Most metals' empty p shells aren't projected on, so their neighbours' counts and shares take in part of that weight.", "The d shell of Y is wide enough to take in part of the neighbours' states, so its weight in the filled states and at the Fermi level can be too high.", "These states are calculated without spin–orbit coupling, which would split In 5p."], "values": {"filled_shells": {"Y 4d": {"electrons_per_atom": 2.3, "centre_eV": -2.26, "lower_mark_eV": -6.0, "upper_mark_eV": -0.4}, "In 5s": {"electrons_per_atom": 1.1, "centre_eV": -5.57, "lower_mark_eV": -8.6, "upper_mark_eV": -2.0}, "In 5p": {"electrons_per_atom": 1.9, "centre_eV": -3.2, "lower_mark_eV": -7.4, "upper_mark_eV": -0.7}, "Ga 4s": {"electrons_per_atom": 1.2, "centre_eV": -5.78, "lower_mark_eV": -8.5, "upper_mark_eV": -1.8}, "Ga 4p": {"electrons_per_atom": 2.0, "centre_eV": -2.8, "lower_mark_eV": -7.0, "upper_mark_eV": -0.7}}, "states_at_the_fermi_level_per_eV_per_atom": 0.45, "mean_states_per_eV_per_atom_in_ranges_from_the_fermi_level": {"−1.5 to 0 eV": 0.46, "−0.3 to 0 eV": 0.45, "0 to 0.3 eV": 0.38, "0 to 1.5 eV": 0.41}, "shares_at_the_fermi_level_percent": {"In 5p": 37, "Y 4d": 31, "In 5s": 16, "Ga 4p": 8, "Ga 4s": 4, "the rest": 4}, "states_at_the_fermi_level_per_eV_per_atom_of_its_element": {"Y 4d": 0.57, "In 5s": 0.12, "In 5p": 0.27, "Ga 4s": 0.13, "Ga 4p": 0.29}}, "structure": {"cell": {"a": 6.485, "b": 12.973, "c": 4.517}, "sites": [["Y", "4g", 0.234, 0.38, 0], ["In", "2b", 0, 0, 0.5], ["In", "4g", 0.2405, 0.1258, 0], ["In", "4h", 0.0135, 0.7478, 0.5], ["Ga", "2d", 0, 0.5, 0.5]], "relaxed_in": "r²SCAN", "starting_structure": "a calculated one from the Alexandria database"}, "ground_state": {"method": "r²SCAN", "program": "our DFT code", "energy_above_hull_meV_per_atom": 25, "magnetic_order": "none"}, "notes_on_the_results": {"notes": ["Within 1.5 eV of the Fermi level the density of states, per eV and atom and averaged over about 0.1 eV, is highest (0.65) at the lower end of that range. Within 1.5 eV of the Fermi level it is lowest (0.30) at +0.30 eV."]}, "run_times": {"this_property": ["Our DFT code, r²SCAN single point with density of states (16 atoms, 144 k-points, 750-point k-mesh for the density of states): 48 s on 16 vCPUs (AMD EPYC)."]}}